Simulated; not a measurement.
{"formula": "Y2FeIr4B4", "space_group": "Fmmm", "property": "magnetic ground state among collinear orders", "method": {"name": "r²SCAN", "program": "dft", "known_error": "On metals of V to Ni other than oxides and halides in our tests, it told rightly whether a magnet has a net moment or is an antiferromagnet in 82 of 96, made strong magnets' net moments 14% too large on average, and gave moments to 13 of 22 that have no magnetic order. Its competing phases and elements may have used any of our builds. Put on one zero, their energies agreed within 0.13 meV per atom in nine of ten, but about one magnetic run in fifty ended in another state."}, "notes": ["The values leave out spin–orbit coupling.", "r²SCAN puts the magnetic metals Cr, Fe and Co too low in energy beside many of their compounds, so one that has been made can seem unstable, most of all where that element is among its competing phases."], "structure": {"cell": {"a": 5.441, "b": 9.385, "c": 11.331}, "sites": [["Y", "8i", 0, 0, 0.3627], ["Fe", "4a", 0, 0, 0], ["Ir", "8e", 0.25, 0.25, 0], ["Ir", "8f", 0.25, 0.25, 0.25], ["B", "16m", 0, 0.1478, 0.1298]], "relaxed_in": "r²SCAN", "starting_structure": "a calculated one from the Open Quantum Materials Database"}, "values": {"magnetic_order": "none", "kind_of_order_is_decided_in_this_method": true, "net_moment_μB_per_formula_unit": 0.0}, "ground_state": {"method": "r²SCAN", "program": "dft", "energy_above_hull_meV_per_atom": 54}, "notes_on_the_results": {"notes": ["No lower state came from starting with parallel or opposed spins."]}}